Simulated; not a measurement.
{"formula": "CuZn11Mo12O48", "space_group": "P1", "property": "band gap", "method": {"name": "HSE06, without phonons or spin–orbit coupling", "program": "dft", "known_error": "In our tests on nine magnetic oxides of copper, HSE06's gap was always wider than the measured one, by 1.4 eV on average."}, "notes": ["Whether the gap is direct is left open, since the calculated cell is nearly 2 copies of a smaller one, whose bands it folds together.", "Excitations within a partly filled d shell can absorb light far below this gap.", "The remaining notes are on the crystal's structure and ground state.", "r²SCAN can choose the wrong magnetic order, or give one to a crystal that really has none."], "caution": "The crystal's structure or ground state is in some doubt; see the notes after the results.", "values": {"band_gap_eV": 4.05, "gap_type": null, "least_direct_gap_eV": null, "sizes_of_the_largest_moments_within_atomic_spheres_μB": {"Cu": 0.77}}, "structure": {"cell": {"a": 9.716, "b": 10.132, "c": 11.878, "alpha": 114.12, "beta": 100.9, "gamma": 94.15}, "sites": [["Cu", "1a", 0.0009, 0.0049, 0.0024], ["Zn", "1a", 0.0486, 0.1795, 0.8462], ["Zn", "1a", 0.0846, 0.3603, 0.4971], ["Zn", "1a", 0.1371, 0.556, 0.3554], ["Zn", "1a", 0.1925, 0.7581, 0.9921], ["Zn", "1a", 0.4363, 0.7785, 0.8462], ["Zn", "1a", 0.4962, 0.9811, 0.4864], ["Zn", "1a", 0.5479, 0.1778, 0.3459], ["Zn", "1a", 0.5864, 0.3599, 0.9956], ["Zn", "1a", 0.6389, 0.5554, 0.8546], ["Zn", "1a", 0.6963, 0.7564, 0.4964], ["Zn", "1a", 0.9365, 0.7801, 0.347], ["Mo", "1a", 0.1958, 0.0262, 0.2893], ["Mo", "1a", 0.2198, 0.8942, 0.6197], ["Mo", "1a", 0.2998, 0.4288, 0.7996], ["Mo", "1a", 0.3373, 0.1073, 0.0418], ["Mo", "1a", 0.4113, 0.6468, 0.2206], ["Mo", "1a", 0.436, 0.5107, 0.5498], ["Mo", "1a", 0.7009, 0.0241, 0.7939], ["Mo", "1a", 0.7186, 0.8908, 0.1189], ["Mo", "1a", 0.7981, 0.4286, 0.3002], ["Mo", "1a", 0.8343, 0.1072, 0.5441], ["Mo", "1a", 0.9151, 0.6459, 0.7217], ["Mo", "1a", 0.9366, 0.5124, 0.0516], ["O", "1a", 0.0034, 0.5155, 0.6258], ["O", "1a", 0.0382, 0.7808, 0.8601], ["O", "1a", 0.0355, 0.625, 0.0078], ["O", "1a", 0.0959, 0.9136, 0.3324], ["O", "1a", 0.1015, 0.7528, 0.4771], ["O", "1a", 0.1267, 0.0231, 0.7091], ["O", "1a", 0.1453, 0.9578, 0.1155], ["O", "1a", 0.155, 0.1227, 0.9846], ["O", "1a", 0.1529, 0.1991, 0.3562], ["O", "1a", 0.1965, 0.3414, 0.8612], ["O", "1a", 0.2403, 0.3464, 0.6336], ["O", "1a", 0.2513, 0.5061, 0.4875], ["O", "1a", 0.2821, 0.6187, 0.8625], ["O", "1a", 0.2812, 0.5563, 0.2623], ["O", "1a", 0.3042, 0.8089, 0.7085], ["O", "1a", 0.3253, 0.7359, 0.1359], ["O", "1a", 0.351, 0.9824, 0.5773], ["O", "1a", 0.3564, 0.9183, 0.9823], ["O", "1a", 0.3802, 0.0304, 0.3515], ["O", "1a", 0.3926, 0.1919, 0.2081], ["O", "1a", 0.4406, 0.1957, 0.9811], ["O", "1a", 0.4821, 0.5855, 0.7223], ["O", "1a", 0.4817, 0.4098, 0.8508], ["O", "1a", 0.4792, 0.3369, 0.4875], ["O", "1a", 0.5029, 0.519, 0.1274], ["O", "1a", 0.5312, 0.7855, 0.3641], ["O", "1a", 0.5359, 0.6208, 0.5041], ["O", "1a", 0.5981, 0.9139, 0.8371], ["O", "1a", 0.5991, 0.7496, 0.9771], ["O", "1a", 0.6274, 0.0217, 0.2097], ["O", "1a", 0.6525, 0.1241, 0.4889], ["O", "1a", 0.6549, 0.1962, 0.8552], ["O", "1a", 0.6542, 0.9519, 0.6211], ["O", "1a", 0.6958, 0.3404, 0.362], ["O", "1a", 0.7379, 0.3458, 0.1342], ["O", "1a", 0.7515, 0.5047, 0.9881], ["O", "1a", 0.7795, 0.6183, 0.3627], ["O", "1a", 0.7849, 0.5573, 0.7657], ["O", "1a", 0.8016, 0.805, 0.2077], ["O", "1a", 0.8298, 0.7376, 0.6386], ["O", "1a", 0.8502, 0.9755, 0.0746], ["O", "1a", 0.8535, 0.918, 0.4804], ["O", "1a", 0.8859, 0.0344, 0.8649], ["O", "1a", 0.8909, 0.1886, 0.7108], ["O", "1a", 0.9388, 0.1961, 0.4847], ["O", "1a", 0.9802, 0.4097, 0.3508], ["O", "1a", 0.9807, 0.5861, 0.2241], ["O", "1a", 0.9829, 0.34, 0.9899]], "relaxed_in": "r²SCAN", "starting_structure": "a calculated one from the Materials Project"}, "ground_state": {"method": "r²SCAN", "program": "dft", "energy_above_hull_meV_per_atom": 2, "band_gap_eV": 1.68, "magnetic_order": "ferromagnetic", "kind_of_order_is_decided_in_this_method": false}, "notes_on_the_results": {"notes": ["The remaining notes are on the crystal's structure and ground state.", "The magnetic order is undecided, since the lowest states are too close to rank with confidence. The spins lie 9.7 Å or more apart and hardly couple, so they would be paramagnetic at all but the lowest temperatures."]}, "run_times": {"this_property": ["HSE06 single point with band energies (72 atoms, 6 k-points, bands at 3 k-points, spin-polarised): 2.7 min on 32 vCPUs (AMD EPYC)."]}}